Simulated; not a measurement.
{"formula": "As2O3", "space_group": "P2_1", "property": "electric field gradients and quadrupole couplings", "method": {"name": "r²SCAN+rVV10", "program": "dft", "known_error": "In our tests on 74 crystals, 83 quadrupole couplings of various elements lay typically 10% from the measured ones, and within 25% four times in five, though small ones can be far off."}, "notes": ["The gradients are for atoms at rest. Vzz is the tensor's principal value of largest size. A coupling is the size of eQVzz/h, for the isotope's tabulated quadrupole moment Q (Stone, IAEA, INDC(NDS)-0833, 2021). A site's number counts its element's sites in the structure's order.", "The remaining notes are on the crystal's structure and ground state.", "A crystal with this formula and space group has been made, but this one began from another, predicted structure, and needn't have the same arrangement of atoms.", "The gap in r²SCAN+rVV10 is typically 20 to 30% too narrow, by our tests."], "caution": "The crystal's structure or ground state is in some doubt; see the notes after the results.", "structure": {"cell": {"a": 8.049, "b": 4.536, "c": 8.886, "beta": 101.8}, "sites": [["As", "2a", 0.0603, 0, 0.1257], ["As", "2a", 0.1342, 0.3475, 0.559], ["As", "2a", 0.3647, -0.0137, 0.9466], ["As", "2a", 0.4265, 0.4261, 0.3741], ["O", "2a", 0.0238, 0.3774, 0.0696], ["O", "2a", 0.0743, 0.7269, 0.5348], ["O", "2a", 0.2186, 0.3056, 0.3859], ["O", "2a", 0.281, -0.0229, 0.1199], ["O", "2a", 0.4274, 0.3662, 0.9584], ["O", "2a", 0.4552, 0.602, 0.5605]], "relaxed_in": "r²SCAN+rVV10", "starting_structure": "a calculated one from the Alexandria database"}, "values": {"sites": {"As1": {"Vzz_1e21_V_per_m2": -28.6, "asymmetry": 0.13, "Vzz_axis": "at 59° to its shortest bond (to O)", "isotope": "75As", "quadrupole_coupling_size_MHz": 215, "highest_NQR_line_MHz": 108}, "As2": {"Vzz_1e21_V_per_m2": -27.4, "asymmetry": 0.13, "Vzz_axis": "at 59° to its shortest bond (to O)", "isotope": "75As", "quadrupole_coupling_size_MHz": 206, "highest_NQR_line_MHz": 103}, "As3": {"Vzz_1e21_V_per_m2": -27.3, "asymmetry": 0.18, "Vzz_axis": "at 61° to its shortest bond (to O)", "isotope": "75As", "quadrupole_coupling_size_MHz": 205, "highest_NQR_line_MHz": 103}, "As4": {"Vzz_1e21_V_per_m2": -28.8, "asymmetry": 0.11, "Vzz_axis": "at 57° to its shortest bond (to O)", "isotope": "75As", "quadrupole_coupling_size_MHz": 217, "highest_NQR_line_MHz": 109}, "O1": {"Vzz_1e21_V_per_m2": 11.8, "asymmetry": 0.56, "isotope": "17O", "quadrupole_coupling_size_MHz": 7.32, "highest_NQR_line_MHz": 2.08}, "O2": {"Vzz_1e21_V_per_m2": 12.1, "asymmetry": 0.68, "isotope": "17O", "quadrupole_coupling_size_MHz": 7.47, "highest_NQR_line_MHz": 2.09}, "O3": {"Vzz_1e21_V_per_m2": 11.8, "asymmetry": 0.65, "isotope": "17O", "quadrupole_coupling_size_MHz": 7.32, "highest_NQR_line_MHz": 2.05}, "O4": {"Vzz_1e21_V_per_m2": 11.8, "asymmetry": 0.53, "isotope": "17O", "quadrupole_coupling_size_MHz": 7.31, "highest_NQR_line_MHz": 2.09}, "O5": {"Vzz_1e21_V_per_m2": 11.9, "asymmetry": 0.73, "isotope": "17O", "quadrupole_coupling_size_MHz": 7.37, "highest_NQR_line_MHz": 2.04}, "O6": {"Vzz_1e21_V_per_m2": 12.0, "asymmetry": 0.55, "isotope": "17O", "quadrupole_coupling_size_MHz": 7.41, "highest_NQR_line_MHz": 2.11}}}, "ground_state": {"method": "r²SCAN+rVV10", "program": "dft", "energy_above_hull_meV_per_atom": 8, "magnetic_order": "none"}, "notes_on_the_results": {"notes": ["By Löwdin's projections, As1's p orbital along the axis of Vzz holds 0.99 electrons, and the two across it 0.56 each on average; As2's p orbital along the axis of Vzz holds 0.97 electrons, and the two across it 0.57 each on average; As4's p orbital along the axis of Vzz holds 0.99 electrons, and the two across it 0.56 each on average. These counts move charge from anions to cations, so they compare only between sites with like neighbours, and to about 0.03 electron. In our tests such counts followed large changes of a gradient, but not always those of about 10%.", "The remaining notes are on the crystal's structure and ground state.", "The crystal's relaxation moved far from the starting structure.", "The crystal lies 8 meV per atom above another structure of this formula, a measured one (COD 9009693) in space group P2_1/c."]}, "run_times": {"this_property": ["r²SCAN+rVV10 single point with electric field gradients (20 atoms, 120 k-points): 17 s on 16 vCPUs (AMD EPYC).", "r²SCAN+rVV10 single point (20 atoms, 120 k-points): 22 s on 16 vCPUs (AMD EPYC).", "Together these used 10 vCPU-minutes."]}}